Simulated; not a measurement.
{"formula": "Pr3RuI3", "space_group": "P2_1/m", "property": "surface energy and work function", "of": {"face": "(0 0 1)", "termination": "2 I, with Pr at 0.60 Å beneath it as cut"}, "method": {"name": "r²SCAN+rVV10 on a slab", "program": "our DFT code", "known_error": "In our r²SCAN tests, work functions were 0.2 eV too low on average and up to 0.7 (37 faces of 16 crystals), and five elements' mean surface energies within 21% of measurement; compounds' are untested."}, "notes": ["The surface stress is rough: in our test on one face of a metal, it went from 0.8 to 1.9 N/m with the mesh and the thickness.", "The cut breaks 5.1 Pr–I (3.52 Å) bonds per nm², for the two new faces together.", "The slab is bare and stoichiometric. A learned potential (PET-OMat) chose its cut and starting positions, from which r²SCAN+rVV10 relaxed it. A reconstruction may have been missed, and no other thickness was tried.", "The values leave out spin–orbit coupling.", "The remaining notes are on the crystal's structure and ground state.", "Pr is calculated as trivalent, with its 4f electrons held in the core, so their moment and levels are left out. Its PAW file is pslibrary's, regenerated with an added f projector that was set by agreement with VASP.", "The ground state's values with spin–orbit coupling are our DFT code's without it, plus the changes that VASP finds in r²SCAN, since our DFT code can't add it with our PAW files that hold 4f electrons in the core."], "caution": "Some of these results are doubtful; see the notes after them.", "values": {"surface_energy_J_per_m2": 0.19, "work_function_eV": null, "tensile_surface_stress_averaged_over_directions_N_per_m": 0.0, "outer_atoms_move_out_from_slab_middle_A": {"I": 0.03}}, "structure": {"cell": {"a": 9.205, "b": 4.301, "c": 12.471, "beta": 93.37}, "sites": [["Pr", "2e", 0.1011, 0.25, 0.3883], ["Pr", "2e", 0.1158, 0.25, 0.8336], ["Pr", "2e", 0.6904, 0.25, 0.3816], ["Ru", "2e", 0.1066, 0.25, 0.6195], ["I", "2e", 0.1412, 0.25, 0.1162], ["I", "2e", 0.6032, 0.25, 0.6375], ["I", "2e", 0.6268, 0.25, 0.1206]], "relaxed_in": "r²SCAN+rVV10", "starting_structure": "a calculated one from the Materials Project", "slab": {"atoms": 14, "thickness_A": 12.4, "surface_cell": {"a": 4.3, "b": 9.2, "gamma": 90.0}}}, "ground_state": {"method": "r²SCAN+rVV10", "program": "our DFT code", "energy_above_hull_meV_per_atom": 0, "magnetic_order_without_4f_moments": "none"}, "notes_on_the_results": {"notes": ["The crystal has next to no gap, but the slab has one of 0.28 eV, and its Fermi level is taken at the middle of that. So its levels are unreliable, and aren't given as values.", "The atoms of so soft a crystal can stay where the learned potential left them, with forces under the limit, so the outer atoms' moves are unsure.", "The remaining notes are on the crystal's structure and ground state.", "The ground state's bands, in r²SCAN+rVV10, touch or overlap only slightly, and that functional can close a real gap."]}, "run_times": {"this_property": ["The learned potential PET-OMat, first guess at the structure, which DFT may not use (14 atoms): 11 s on 4 vCPUs (AMD EPYC).", "The learned potential PET-OMat, screening and relaxations of candidate slabs, 3 runs (at most 112 atoms): from 61 s (1 face) to 5.8 min (14 faces) on 16 vCPUs (AMD EPYC), summing to 8.4 min.", "Our DFT code, r²SCAN+rVV10 relaxation in a fixed cell, 3 runs (cell with vacuum): from 22 s (14 atoms, 36 k-points, 5 steps) to 71 s (28 atoms, 27 k-points, 5 steps) on 16 vCPUs (AMD EPYC), summing to 2.7 min.", "Our DFT code, r²SCAN+rVV10 single point, 6 runs: from 22 s (14 atoms, 78 k-points, cell with vacuum) to 60 s (28 atoms, 52 k-points, cell with vacuum) on 16 vCPUs (AMD EPYC), summing to 4.2 min.", "Our DFT code, r²SCAN+rVV10 single point with band energies (14 atoms, 78 k-points, bands at 21 k-points, cell with vacuum): 38 s on 16 vCPUs (AMD EPYC).", "Together these used 4.2 vCPU-hours.", "These runs were for 3 cuts of its faces together."]}}